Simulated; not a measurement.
{"material": "amorphous SiO₂/largely crystalline HfO₂ with an oxide layer of 75% V and 25% Ge", "family": "dipole layers between amorphous silica and largely crystalline hafnia", "design": {"dopant": "Ge", "codopant": "V", "share": 75}, "added_cations_1e14_per_cm2": {"Ge": 1.81, "V": 5.44}, "method": "Learned potentials made this structure. NEP89 quenched the two films, and PET-MAD relaxed them, and then, with every mass set to 25 u, melted the middle of the stack at 5000 K, held it at 3200 K for 4.5 ps, cooled it to 1400 K in 9 ps and then to 100 K, and relaxed it. r²SCAN at 500 eV (PAW, Γ point, dipole correction) then relaxed it for up to 12 steps, towards 0.12 eV/Å. Atoms tagged 0 stayed where the potentials put them, and those tagged 2 moved as one body. The undoped stacks' and crystalline oxides' values were calculated beforehand in the DFT code, with the same PAW files. A threshold shift is the vacuum step of a blank, which is the same stack with a layer of HfO₂, less this stack's.", "check_against_measurements": "This method missed its check: for six elements, differences between mean shifts were 0.32 V off, where 0.25 was allowed and predicting no change gives 0.44. That supports a large change's direction, and not its size. The other quantities are unchecked. No measured shift was compared for Ge. No measured shift was compared for V.", "limits": "There is no silicon channel, gate metal or fixed charge, and the layer was put at the interface by hand. The potentials have no explicit long-range electrostatics. PET-MAD's energies favour large dipoles more than r²SCAN's do, so it probably exaggerates differences between layers. The slab's free faces can set its gap. The melt's height is fixed by an assumed volume for each oxide, which the added thickness mostly repeats.", "note": "This is one small glass. Its step scatters from glass to glass by 0.6 to 1.2 V, depending on the layer, so only the mean of many is a prediction. A state's shares are as the DFT code divides it among the atoms, and another division would give other shares.", "zero_of_the_shifts": "The blank only adds HfO₂ to HfO₂, which should shift nothing, yet its vacuum step lies 0.26 ± 0.05 V from that of the stack with no layer, for an unknown cause. So the zero of these shifts is unsure by about that much, and those from the blank were mostly more negative than the measured ones.", "threshold_shift_of_all_cells_V": {"mean": -0.283, "standard_error": 0.065, "cells": 126, "mean_from_the_stack_with_no_layer": -0.012}, "r2SCAN": {"vacuum_step_hafnia_less_silica_eV": -1.762, "slab_gap_eV": 2.29, "highest_filled_state_shares": {"O": 0.95, "Si": 0.0, "Hf": 0.04, "V": 0.01, "Ge": 0.0}, "lowest_empty_state_shares": {"O": 0.21, "Si": 0.0, "Hf": 0.02, "V": 0.78, "Ge": 0.0}, "threshold_shift_V": 0.397, "largest_force_left_eV_per_angstrom": 0.074, "dopants": {"Ge": {"effective_coordination_number": 3.98, "oxygen_bond_angstrom": 1.753, "share_of_its_oxygens_on_Si": 0.5, "share_of_its_oxygens_on_Hf": 0.38}, "V": {"effective_coordination_number": 3.46, "oxygen_bond_angstrom": 1.705, "share_of_its_oxygens_on_Si": 0.05, "share_of_its_oxygens_on_Hf": 0.55}}, "Si_O_Si_bridges": 45, "oxygens_on_one_Si": 6, "O_O_bonds": 0}, "structure_from_the_learned_potentials": {"cell_angstrom": [10.5, 10.5, 30.0], "elements": "O O O O O Si Si O Si Si Si Si O O O O O O Si O O O Si O Si Si O Si Si O O O O O O Si O O O O Si O O O O Si Si Si O O O Si Si Si O O O O O O O Si O O O Si O O Si Si O O Hf O O O Hf Hf O O O O Hf O O Hf O O Hf O Hf O O O Hf O O O O O Hf Hf O O O O O O O Hf O O O O O O O Hf Hf Hf Hf O O O O O Hf O O Hf Hf O O Hf Hf O O Hf Hf O Hf Hf O O V O O O O V O V O V O Ge O O O O O O V V O O O Ge O O O", "tags": "000111011101001011000011101100111010001100010100101011000010011110001111122112112121112111222211122221122222211211121122211122222212112112111221111111111111111111111111111", "positions_angstrom": [[0.65, 7.372, 8.752], [7.923, 1.244, 8.98], [8.606, 9.774, 5.967], [4.04, 1.306, 15.289], [2.862, 10.235, 11.029], [8.119, 6.571, 10.032], [7.054, 9.508, 6.41], [6.896, 6.738, 11.047], [8.102, 2.809, 9.324], [4.831, 5.612, 12.511], [3.577, 5.791, 7.342], [3.253, 9.732, 12.514], [9.646, 9.429, 8.275], [1.666, 3.479, 5.415], [9.022, 7.88, 10.236], [0.365, 2.667, 7.513], [0.329, 3.94, 12.202], [1.9, 6.246, 11.123], [6.63, 6.561, 7.145], [2.725, 1.775, 7.037], [2.504, 6.864, 6.743], [7.392, 6.573, 8.59], [2.579, 1.291, 14.586], [1.064, 1.555, 11.391], [6.746, 3.224, 11.925], [6.426, 0.661, 8.718], [5.732, 0.371, 10.159], [9.434, 4.023, 11.391], [10.016, 9.482, 6.707], [9.395, 3.806, 5.643], [9.444, 2.898, 10.214], [9.091, 5.365, 10.525], [4.791, 10.176, 12.637], [0.58, 0.2, 6.524], [7.1, 9.46, 12.044], [1.262, 1.297, 7.527], [8.175, 3.65, 7.956], [7.003, 2.709, 5.716], [6.841, 3.315, 10.272], [4.427, 5.661, 10.912], [0.353, 3.848, 6.367], [1.536, 0.612, 8.955], [5.041, 6.431, 7.434], [6.512, 1.651, 12.299], [3.737, 4.37, 6.596], [2.25, 6.734, 12.644], [5.783, 1.675, 6.026], [3.136, 2.977, 6.031], [8.218, 3.722, 12.432], [4.432, 2.27, 5.298], [2.41, 10.444, 13.683], [7.929, 3.869, 6.369], [2.947, 5.228, 10.391], [1.439, 0.26, 10.508], [6.676, 9.743, 7.983], [6.801, 7.912, 6.24], [5.627, 1.62, 7.66], [6.175, 0.134, 5.584], [3.348, 5.662, 13.238], [0.434, 5.36, 6.983], [0.163, 8.031, 6.29], [10.254, 8.54, 9.475], [0.438, 9.486, 10.593], [5.65, 4.198, 12.617], [2.993, 8.16, 12.619], [0.928, 6.899, 7.196], [2.892, 5.455, 8.774], [7.207, 5.324, 6.258], [6.043, 0.186, 11.76], [1.62, 2.935, 12.055], [2.606, 3.708, 10.974], [0.844, 6.862, 13.426], [10.201, 2.784, 19.176], [1.503, 0.195, 22.689], [10.247, 8.301, 24.699], [10.299, 6.646, 20.935], [5.018, 5.426, 20.596], [3.25, 1.612, 23.172], [1.599, 5.207, 15.706], [10.261, 1.441, 20.979], [6.752, 0.242, 24.644], [3.172, 10.155, 17.418], [10.248, 6.86, 23.175], [3.241, 6.443, 21.192], [7.75, 4.912, 16.924], [8.498, 5.328, 20.576], [4.999, 7.975, 22.885], [6.808, 1.391, 21.018], [1.498, 0.234, 20.596], [8.452, 6.846, 19.165], [5.0, 9.448, 24.274], [8.511, 5.447, 22.689], [3.25, 0.243, 24.645], [8.496, 7.973, 22.887], [4.899, 0.849, 17.056], [3.192, 1.247, 21.091], [3.435, 4.102, 20.229], [6.746, 8.301, 24.702], [4.999, 2.726, 22.882], [6.751, 5.491, 24.644], [5.0, 4.198, 24.272], [1.569, 5.476, 20.533], [5.469, 4.294, 18.593], [10.252, 5.492, 24.649], [3.25, 5.493, 24.647], [3.25, 8.303, 24.7], [8.511, 0.195, 22.689], [1.502, 5.445, 22.69], [10.252, 0.241, 24.647], [10.23, 7.902, 19.048], [8.473, 3.885, 19.157], [8.5, 2.724, 22.887], [10.392, 6.122, 17.521], [8.244, 9.383, 18.616], [1.602, 4.335, 18.586], [1.499, 7.973, 22.888], [6.753, 6.673, 20.984], [3.365, 8.295, 18.529], [3.248, 6.863, 23.174], [6.747, 6.862, 23.175], [1.5, 9.448, 24.274], [1.664, 7.035, 19.151], [5.076, 1.453, 19.139], [8.544, 1.38, 19.037], [5.004, 0.199, 22.689], [10.252, 3.051, 24.696], [8.5, 9.447, 24.274], [6.748, 3.052, 24.698], [1.503, 2.724, 22.885], [1.502, 4.197, 24.274], [8.481, 10.482, 20.54], [3.252, 3.051, 24.698], [2.984, 9.392, 20.183], [6.767, 2.688, 19.376], [6.749, 1.614, 23.174], [10.279, 9.377, 20.462], [10.446, 4.143, 20.617], [8.503, 4.197, 24.274], [4.91, 0.06, 20.51], [6.738, 9.38, 20.738], [6.662, 7.96, 19.23], [10.251, 1.61, 23.172], [5.001, 5.448, 22.688], [6.677, 4.165, 20.84], [9.802, 6.926, 14.27], [4.784, 7.012, 19.319], [6.232, 7.033, 17.275], [10.024, 3.396, 17.106], [3.607, 5.332, 17.469], [7.827, 0.33, 17.335], [5.575, 6.937, 13.166], [5.976, 5.381, 17.036], [1.42, 1.137, 15.783], [3.377, 3.902, 18.422], [8.423, 7.372, 13.308], [6.948, 7.76, 12.452], [6.478, 10.131, 16.504], [9.513, 5.291, 14.961], [3.526, 2.546, 17.519], [9.063, 0.477, 16.367], [9.907, 7.951, 15.46], [2.555, 7.456, 16.761], [9.421, 4.892, 16.652], [1.84, 5.944, 17.081], [2.253, 2.534, 13.522], [1.147, 1.241, 18.723], [5.48, 5.057, 15.575], [1.486, 0.211, 17.264], [0.727, 9.242, 17.845], [5.164, 9.406, 18.72], [6.746, 1.907, 17.365]]}, "structure_after_r2SCAN": {"cell_angstrom": [10.5, 10.5, 30.0], "elements": "O O O O O Si Si O Si Si Si Si O O O O O O Si O O O Si O Si Si O Si Si O O O O O O Si O O O O Si O O O O Si Si Si O O O Si Si Si O O O O O O O Si O O O Si O O Si Si O O Hf O O O Hf Hf O O O O Hf O O Hf O O Hf O Hf O O O Hf O O O O O Hf Hf O O O O O O O Hf O O O O O O O Hf Hf Hf Hf O O O O O Hf O O Hf Hf O O Hf Hf O O Hf Hf O Hf Hf O O V O O O O V O V O V O Ge O O O O O O V V O O O Ge O O O", "tags": "000111011101001011000011101100111010001100010100101011000010011110001111122112112121112111222211122221122222211211121122211122222212112112111221111111111111111111111111111", "positions_angstrom": [[0.65, 7.372, 8.752], [7.923, 1.244, 8.98], [8.606, 9.774, 5.967], [3.9, 1.651, 15.323], [2.828, 10.32, 11.09], [8.123, 6.6, 10.016], [7.054, 9.508, 6.41], [6.902, 6.746, 11.035], [8.083, 2.816, 9.321], [4.835, 5.664, 12.5], [3.577, 5.791, 7.342], [3.229, 9.875, 12.589], [9.646, 9.429, 8.275], [1.666, 3.479, 5.415], [9.017, 7.909, 10.236], [0.365, 2.667, 7.513], [0.305, 4.034, 12.155], [1.989, 6.397, 11.077], [6.63, 6.561, 7.145], [2.725, 1.775, 7.037], [2.504, 6.864, 6.743], [7.392, 6.573, 8.59], [2.488, 1.54, 14.552], [1.027, 1.628, 11.353], [6.737, 3.286, 11.915], [6.426, 0.661, 8.718], [5.685, 0.438, 10.146], [9.41, 4.074, 11.359], [10.016, 9.482, 6.707], [9.395, 3.806, 5.643], [9.416, 2.918, 10.218], [9.099, 5.398, 10.475], [4.768, 10.325, 12.674], [0.58, 0.2, 6.524], [7.032, 9.521, 11.961], [1.262, 1.297, 7.527], [8.175, 3.65, 7.956], [7.003, 2.709, 5.716], [6.825, 3.35, 10.26], [4.46, 5.682, 10.899], [0.353, 3.848, 6.367], [1.536, 0.612, 8.955], [5.041, 6.431, 7.434], [6.523, 1.715, 12.288], [3.737, 4.37, 6.596], [2.289, 6.86, 12.611], [5.783, 1.675, 6.026], [3.136, 2.977, 6.031], [8.201, 3.802, 12.411], [4.432, 2.27, 5.298], [2.396, 10.618, 13.752], [7.929, 3.869, 6.369], [2.968, 5.297, 10.378], [1.413, 0.304, 10.515], [6.676, 9.743, 7.983], [6.801, 7.912, 6.24], [5.627, 1.62, 7.66], [6.175, 0.134, 5.584], [3.346, 5.757, 13.21], [0.434, 5.36, 6.983], [0.163, 8.031, 6.29], [10.263, 8.55, 9.476], [0.438, 9.507, 10.595], [5.641, 4.248, 12.636], [3.005, 8.295, 12.718], [0.928, 6.899, 7.196], [2.892, 5.455, 8.774], [7.207, 5.324, 6.258], [6.004, 0.274, 11.745], [1.577, 3.029, 11.975], [2.571, 3.79, 10.916], [0.825, 6.963, 13.285], [9.991, 3.423, 19.185], [1.285, 0.876, 22.649], [10.029, 8.981, 24.659], [10.079, 7.315, 20.902], [4.808, 6.103, 20.559], [3.032, 2.292, 23.133], [1.445, 5.803, 15.72], [10.059, 2.111, 20.948], [6.534, 0.922, 24.604], [2.893, 10.779, 17.492], [10.03, 7.541, 23.136], [3.025, 7.121, 21.146], [7.554, 5.512, 16.885], [8.283, 5.99, 20.544], [4.781, 8.655, 22.846], [6.634, 2.072, 20.995], [1.278, 0.876, 20.564], [8.23, 7.498, 19.114], [4.782, 10.128, 24.234], [8.293, 6.127, 22.65], [3.032, 0.923, 24.605], [8.278, 8.653, 22.848], [4.728, 1.367, 17.112], [2.956, 1.911, 21.051], [3.233, 4.773, 20.202], [6.528, 8.981, 24.662], [4.781, 3.407, 22.842], [6.533, 6.172, 24.605], [4.782, 4.878, 24.233], [1.367, 6.128, 20.506], [5.273, 4.95, 18.559], [10.034, 6.172, 24.609], [3.032, 6.173, 24.607], [3.032, 8.983, 24.66], [8.293, 0.875, 22.65], [1.284, 6.125, 22.65], [10.034, 0.921, 24.607], [10.002, 8.544, 19.03], [8.274, 4.532, 19.144], [8.282, 3.404, 22.847], [10.18, 6.698, 17.499], [8.035, 10.047, 18.598], [1.388, 4.926, 18.569], [1.281, 8.654, 22.849], [6.544, 7.351, 20.938], [3.139, 8.922, 18.5], [3.03, 7.543, 23.134], [6.529, 7.542, 23.136], [1.282, 10.128, 24.235], [1.439, 7.679, 19.121], [4.844, 2.119, 19.168], [8.333, 2.027, 19.009], [4.786, 0.88, 22.649], [10.034, 3.731, 24.657], [8.282, 10.127, 24.235], [6.53, 3.732, 24.658], [1.284, 3.404, 22.845], [1.284, 4.877, 24.234], [8.247, 11.146, 20.516], [3.034, 3.732, 24.659], [2.777, 10.039, 20.166], [6.553, 3.345, 19.352], [6.531, 2.294, 23.134], [10.066, 10.046, 20.42], [10.238, 4.818, 20.603], [8.285, 4.877, 24.234], [4.653, 0.705, 20.486], [6.491, 10.054, 20.684], [6.461, 8.628, 19.162], [10.033, 2.291, 23.133], [4.783, 6.128, 22.648], [6.461, 4.84, 20.81], [9.826, 7.21, 14.146], [4.588, 7.713, 19.299], [6.029, 7.664, 17.251], [9.832, 3.943, 17.126], [3.379, 6.006, 17.523], [7.669, 0.985, 17.317], [5.574, 7.002, 13.133], [5.807, 6.0, 17.018], [1.24, 1.537, 15.655], [3.157, 4.527, 18.392], [8.415, 7.555, 13.217], [6.911, 7.835, 12.381], [6.362, 10.748, 16.476], [9.406, 5.662, 14.96], [3.376, 3.2, 17.453], [8.92, 1.14, 16.361], [9.981, 8.337, 15.237], [2.327, 8.103, 16.743], [9.24, 5.432, 16.656], [1.625, 6.582, 17.08], [2.24, 2.706, 13.426], [0.89, 1.842, 18.667], [5.221, 5.661, 15.596], [1.207, 0.785, 17.219], [0.396, 9.839, 17.759], [4.947, 10.1, 18.616], [6.518, 2.516, 17.372]]}, "run_times": ["melt and quench of 2 cells with the learned potential PET-MAD, 64 runs (171 atoms): 2,425 to 5,981 s each on 4 vCPUs (AMD EPYC, Intel Xeon).", "r²SCAN relaxation, 128 runs (171 atoms): 120 to 1,253 s each on 16 vCPUs (AMD EPYC, Intel Xeon).", "HSE06 single point, 4 runs (171 atoms): 640 to 1,909 s each on 16 vCPUs (AMD EPYC, Intel Xeon)."]}